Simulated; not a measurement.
{"formula": "LiSrTa2O6(OH)", "space_group": "Ama2", "property": "dielectric response", "method": {"name": "r²SCAN perturbation theory, at 0 K", "program": "dft", "known_error": "In our tests against measurements, in r²SCAN, electronic permittivities under 5, in transition metals' compounds, were typically 10% off (4 crystals), but no tested crystal was molecular or hydrogen-bonded."}, "notes": ["Harmonic stretches of bonds to H lie several per cent above the real ones.", "The indices and the reflectance, at normal incidence, hold well below the gap and above the vibrations, and the polarisability is by Clausius and Mossotti's relation. A single permittivity is a mean over directions, and the single index and the reflectance follow from the mean electronic permittivity. The principal indices are listed lowest first, and the birefringence is their spread.", "Tensors have x along a and y in the plane of a and b, and a Born tensor is that of the atom at its site's listed position, with a row for each direction of the field. An element's sites are numbered in the structure's order.", "The listed frequencies are harmonic, at Γ and transverse, with each degenerate set given once, and a negative one is imaginary. Stability away from Γ wasn't calculated.", "The values leave out spin–orbit coupling.", "The remaining notes are on the crystal's structure and ground state.", "The gap in r²SCAN is typically 20 to 30% too narrow, by our tests."], "caution": "Some of these results are doubtful; see the notes after them.", "values": {"static_permittivity": null, "electronic_permittivity": 4.04, "ionic_permittivity": null, "refractive_index": 2.01, "principal_refractive_indices": [1.912, 2.057, 2.059], "birefringence": 0.147, "reflectance_below_the_gap": 0.113, "electronic_polarisability_Å3_per_formula_unit": 17.3, "static_permittivity_tensor": null, "electronic_permittivity_tensor": [[4.23, 0, 0], [0, 4.24, 0], [0, 0, 3.66]], "born_charges_e": [{"site": "Li", "mean": 1.16, "tensor": [[1.02, -0.01, 0], [0.05, 1.03, 0], [0, 0, 1.44]]}, {"site": "Sr", "mean": 2.37, "tensor": [[2.49, 0, 0], [0, 2.53, 0.02], [0, 0.07, 2.09]]}, {"site": "Ta1", "mean": 7.47, "tensor": [[8.26, 0, 0], [0, 8.17, -0.46], [0, -0.09, 5.98]]}, {"site": "Ta2", "mean": 6.52, "tensor": [[7.12, 0, 0], [0, 7.11, 0.1], [0, -0.23, 5.32]]}, {"site": "O1", "mean": -3.02, "tensor": [[-3.92, 2.33, 0], [2.23, -3.75, 0], [0, 0, -1.38]]}, {"site": "O2", "mean": -2.86, "tensor": [[-3.69, 2.04, 0], [1.97, -3.63, 0], [0, 0, -1.25]]}, {"site": "O3", "mean": -3.01, "tensor": [[-3.91, -2.18, 0], [-2.26, -3.88, 0], [0, 0, -1.24]]}, {"site": "O4", "mean": -2.8, "tensor": [[-3.49, -1.66, 0], [-1.73, -3.49, 0], [0, 0, -1.43]]}, {"site": "O5", "mean": -1.93, "tensor": [[-1.14, 0, 0], [0, -1.28, 0.28], [0, 0.35, -3.38]]}, {"site": "O6", "mean": -1.87, "tensor": [[-1.17, 0, 0], [0, -1.33, -0.2], [0, -0.03, -3.11]]}, {"site": "O7", "mean": -2.56, "tensor": [[-1.94, 0, 0], [0, -2.03, -0.13], [0, -0.1, -3.7]]}, {"site": "H", "mean": 0.53, "tensor": [[0.37, 0, 0], [0, 0.55, 0.11], [0, 0.43, 0.67]]}], "infrared_active_frequencies_cm-1": [-50, 65, 65, 106, 113, 118, 121, 122, 130, 137, 141, 141, 144, 160, 164, 184, 207, 211, 225, 230, 238, 260, 268, 268, 277, 285, 296, 310, 313, 349, 372, 383, 401, 431, 432, 447, 453, 465, 472, 537, 555, 556, 567, 579, 590, 596, 601, 670, 695, 750, 792, 807, 886, 911, 954, 3676, 3676], "permittivity_that_each_adds": null, "other_optical_frequencies_cm-1": [104, 125, 160, 224, 230, 266, 297, 310, 356, 366, 431, 658], "highest_polar_longitudinal_frequency_cm-1": 3684}, "measured": ["Measured: highest zone-centre phonon 3495 cm⁻¹ (powder, Raman spectroscopy)."], "structure": {"cell": {"a": 5.562, "b": 5.531, "c": 18.736}, "sites": [["Li", "4a", 0, 0, 0], ["Sr", "4b", 0.25, 0.2483, 0.2437], ["Ta", "4b", 0.25, 0.2489, 0.6316], ["Ta", "4b", 0.25, 0.2478, 0.8587], ["O", "4a", 0, 0, 0.1239], ["O", "4a", 0, 0, 0.346], ["O", "4a", 0, 0, 0.6433], ["O", "4a", 0, 0, 0.8323], ["O", "4b", 0.25, 0.2054, 0.9539], ["O", "4b", 0.25, 0.2311, 0.5242], ["O", "4b", 0.25, 0.2863, 0.7351], ["H", "4b", 0.25, 0.0777, 0.4992]], "relaxed_in": "r²SCAN", "starting_structure": "a calculated one from the Materials Cloud three-dimensional crystals database, as copied in the data set Massive Atomic Diversity"}, "ground_state": {"method": "r²SCAN", "program": "dft", "energy_above_hull_meV_per_atom": 19, "magnetic_order": "none"}, "notes_on_the_results": {"notes": ["The static permittivity is too unsure to count as a result. A vibration at Γ is imaginary, at 50i cm⁻¹, so in r²SCAN the crystal would distort, unless zero-point motion or heat holds it. The ions' response holds only at a minimum. Moving the atoms along the vibration at 50i cm⁻¹ would lower the space group to Cc. From the electrons and the real vibrations alone, the static permittivity would be 67.7 along a, 54.4 along b and 13.3 along c, with a mean of 45.1. That leaves out a polar vibration that came out imaginary or at zero, so a real crystal's value may be far higher for a field along that vibration's dipole.", "The lowest optical vibration's kinetic energy is 97% O, and the highest one's 94% H.", "By site, the lowest vibration's kinetic energy is 65% O1 and 32% O3."]}, "run_times": {"this_property": ["r²SCAN DFPT Γ-point phonons, permittivity and Born charges with their ground state (24 atoms, 75 k-points, further k-points of its own for the field's response): 1.7 min on 16 vCPUs (AMD EPYC)."]}}